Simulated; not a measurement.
{"formula": "C10H12N4O5S2Zn", "space_group": "C2/c", "property": "band gap", "method": {"name": "HSE06, without phonons or spin–orbit coupling, but for the values that name the coupling", "program": "dft", "known_error": "In our tests on crystals of molecules or rare-gas atoms, HSE06's gap was 2 to 4.6 eV narrower than our G₀W₀'s and 3.8 narrower than one measured band gap, though 0.3 above one edge of absorption."}, "notes": ["HSE06's band edges were sought on its k-mesh, at points where the ground state's bands lie at or near their edges, and where its own levels pointed to a narrower gap. So a place that symmetry doesn't fix is usually taken from those bands, and is only rough.", "Coordinates of k are in the reciprocal axes of the conventional cell."], "values": {"band_gap_eV": 4.52, "gap_type": "indirect, but nearly direct", "valence_top_at": "zone-boundary point k = (1, 0, 0)", "conduction_bottom_at": "zone-boundary point k = (0.5, 0.5, −0.5)", "least_direct_gap_eV": 4.55, "least_direct_gap_at": "near k = (0.97, 0.04, −0.34)", "band_gap_with_spin_orbit_eV": 4.52}, "structure": {"cell": {"a": 11.671, "b": 9.589, "c": 12.342, "beta": 91.92}, "sites": [["Zn", "4e", 0, 0.2122, 0.25], ["C", "8f", 0.01, 0.2106, 0.4905], ["C", "8f", 0.1439, 0.0933, 0.0748], ["C", "8f", 0.176, 0.1065, 0.9711], ["C", "8f", 0.2128, 0.0216, 0.1619], ["C", "8f", 0.2451, 0.1119, 0.2597], ["O", "4e", 0, 0.4182, 0.25], ["O", "8f", 0.1635, 0.4153, 0.6881], ["O", "8f", 0.1776, 0.2083, 0.2864], ["N", "8f", 0.039, 0.1528, 0.0974], ["N", "8f", 0.1117, 0.2732, 0.4942], ["H", "8f", 0.0647, 0.4781, 0.2286], ["H", "8f", 0.1397, 0.3231, 0.5636], ["H", "8f", 0.1593, 0.2665, 0.4268], ["H", "8f", 0.1645, 0.0675, 0.6932], ["H", "8f", 0.2091, 0.4791, 0.3709], ["H", "8f", 0.2541, 0.0714, 0.9355], ["S", "8f", 0.0727, 0.196, 0.8951]], "relaxed_in": "r²SCAN+rVV10", "starting_structure": "a measured one from the Crystallography Open Database"}, "ground_state": {"method": "r²SCAN+rVV10", "program": "dft", "energy_above_hull_meV_per_atom": 168, "band_gap_eV": 3.65, "magnetic_order": "none"}, "notes_on_the_results": {"notes": ["Spin–orbit coupling doesn't change the gap in r²SCAN on this structure, and so is taken not to change HSE06's."]}, "run_times": {"this_property": ["HSE06 single point with band energies (68 atoms, 8 k-points, bands at 5 k-points): 47 s on 16 vCPUs (Intel Xeon).", "r²SCAN single point, 2 runs (68 atoms): 11 s (16 k-points) and 30 s (75 k-points) on 16 vCPUs (Intel Xeon).", "r²SCAN single point with band energies, 3 runs (68 atoms, 16 k-points): from 12 s (bands at 20 k-points) to 40 s (bands at 58 k-points) on 16 vCPUs (Intel Xeon), summing to 85 s.", "r²SCAN+SOC single point with band energies (68 atoms, 16 k-points, with a search for the band edges over many further k-points): 53 s on 16 vCPUs (Intel Xeon).", "Together these used 60 vCPU-minutes.", "Of these, the runs added for a study of the band edges with spin–orbit coupling (methods run: r²SCAN, r²SCAN+SOC) used 48 vCPU-minutes.", "A calculation may also rest on runs that weren't added for it."]}}